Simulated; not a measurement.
{"formula": "Rb6VP4", "space_group": "P6_3mc", "property": "orbital make-up of the electronic states", "method": {"name": "r²SCAN+rVV10, with Löwdin's projections of the states", "program": "our DFT code", "known_error": "In our tests on 61 crystals, our DFT code and VASP agreed within 0.05 eV on a centre and 1 point on a share nine times in ten, but another choice of orbitals often changes a share by 10 to 60% of itself, and typically moves a centre by 0.1 eV, or by 0.3 for an early metal's d and 0.7 for a metal's p."}, "notes": ["Our DFT code projects the states on free atoms' orbitals, made orthogonal by Löwdin's method, and our own script averages over energy, so counts and shares are approximate.", "A shell's centre is the mean energy of the middle 80% of its filled states, over all its element's atoms, and its marks are the means around their 10% and 90% points. Its count includes its share of the bonds, so a formally empty shell has one too.", "Energies are from the Fermi level, and states are counted down to −17 eV. A shell may have gaps between its marks, so its centre is a mean and needn't be a level. Weight in a distant band can pull a mark far out, and the centre too.", "Densities of states are of both spins, and are converged to about 5%, except beside narrow peaks and in dips. Those at the Fermi level are averaged over about 0.1 eV, so beside a steep edge they take in its tail.", "The empty d shell of Rb isn't projected on, though those of Ca, Sr and Ba are. So the other atoms' figures take in part of that weight, and can read up to about a fifth higher than they would beside one of those three.", "The rest of the states lies in shells that aren't named, such as most elements' outer s, or in no orbital, as between the atoms. Most metals' empty p shells aren't projected on, so their neighbours' counts and shares take in part of that weight.", "These states are calculated without spin–orbit coupling, which would split Rb 4p.", "The remaining notes are on the crystal's structure and ground state.", "r²SCAN+rVV10 can give a metal moments that are too large, or that the real one lacks, and can choose the wrong order."], "structure": {"cell": {"a": 10.269, "c": 8.292}, "sites": [["Rb", "6c", 0.1445, 0.8555, 0], ["Rb", "6c", 0.4666, 0.5334, 0.3131], ["V", "2b", "1/3", "2/3", 0.7081], ["P", "2b", "1/3", "2/3", 0.9809], ["P", "6c", 0.211, 0.789, 0.6206]], "relaxed_in": "r²SCAN+rVV10", "starting_structure": "a calculated one from the Alexandria database"}, "values": {"filled_shells": {"Rb 4p": {"electrons_per_atom": 6.0, "centre_eV": -11.95, "lower_mark_eV": -12.4, "upper_mark_eV": -11.5}, "V 3d": {"electrons_per_atom": 3.8, "centre_eV": -1.64, "lower_mark_eV": null, "upper_mark_eV": -1.4}, "P 3p": {"electrons_per_atom": 4.3, "centre_eV": -1.3, "lower_mark_eV": -2.1, "upper_mark_eV": -0.2}}, "states_at_the_fermi_level_per_eV_per_atom": 0.92, "mean_states_per_eV_per_atom_in_ranges_from_the_fermi_level": {"−1.5 to 0 eV": 0.75, "−0.3 to 0 eV": 0.72, "0 to 0.3 eV": 0.3, "0 to 1.5 eV": 0.2}, "shares_at_the_fermi_level_percent": {"P 3p": 90, "the rest": 9}, "states_at_the_fermi_level_per_eV_per_atom_of_its_element": {"V 3d": 0.041, "P 3p": 2.27}}, "ground_state": {"method": "r²SCAN+rVV10", "program": "our DFT code", "energy_above_hull_meV_per_atom": 8, "magnetic_order": "ferromagnetic"}, "notes_on_the_results": {"notes": ["Part of V 3d lies far down, among the s bands, which pull its lower mark down to −3.7 eV, so that isn't given as a value.", "Within 1.5 eV of the Fermi level the density of states, per eV and atom and averaged over about 0.1 eV, is highest (2.60) at −1.45 eV. It stays above half of that from −1.93 to −1.27 eV, which reaches beyond those 1.5 eV. Unaveraged, it is under 0.002, as in a gap or a very light band, from about +0.34 to +0.79 eV.", "The remaining notes are on the crystal's structure and ground state.", "The ground state's Fermi level lies about 0.3 eV below a gap of about 0.5 eV, with 2 holes between them for every 22 atoms."]}, "run_times": {"this_property": ["Our DFT code, r²SCAN+rVV10 single point with density of states (22 atoms, 80 k-points, 8×8×8 k-mesh for the density of states, spin-polarised): 4.9 min on 16 vCPUs (Intel Xeon)."]}}